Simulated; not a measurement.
{"formula": "SrCaZnP2", "space_group": "Cmc2_1", "property": "quasiparticle band gap", "method": {"name": "G₀W₀ from r²SCAN, without phonons or spin–orbit coupling, but for the values that name the coupling", "program": "dft", "known_error": "In our tests on 44 semiconductors without heavy atoms, none an oxide, G₀W₀ from r²SCAN missed the measured band gap by 0.15 eV on average, and was more often too wide."}, "notes": ["For the gap with spin–orbit coupling, each band edge is moved as the coupling moves it in r²SCAN.", "The DFT code gives the quasiparticle levels, and our own scripts extrapolate them in plane waves and k-points and interpolate them onto a denser mesh of k-points.", "Coordinates of k are in the reciprocal axes of the conventional cell."], "values": {"band_gap_eV": 1.86, "gap_type": "indirect", "valence_top_at": "Γ", "conduction_bottom_at": "zone-boundary point k = (0, 1, 0)", "least_direct_gap_eV": 2.08, "least_direct_gap_at": "Γ", "numerical_error_eV": 0.05, "quasiparticle_weight_at_valence_top": 0.76, "quasiparticle_weight_at_conduction_bottom": 0.79, "gap_between_the_same_states_in_r²SCAN_eV": 1.17, "gap_between_the_same_states_with_bare_exchange_eV": 6.7, "band_gap_with_spin_orbit_eV": 1.86, "least_direct_gap_with_spin_orbit_eV": 2.08}, "structure": {"cell": {"a": 4.147, "b": 16.181, "c": 6.949}, "sites": [["Sr", "4a", 0, 0.203, 0], ["Ca", "4a", 0, 0.028, 0.3146], ["Zn", "4a", 0, 0.4083, 0.1597], ["P", "4a", 0, 0.1625, 0.5717], ["P", "4a", 0, 0.4419, 0.5216]], "relaxed_in": "r²SCAN", "starting_structure": "a calculated one from the Open Quantum Materials Database"}, "ground_state": {"method": "r²SCAN", "program": "dft", "energy_above_hull_meV_per_atom": 0, "band_gap_eV": 1.17, "magnetic_order": "none"}, "notes_on_the_results": {"notes": ["On 80 k-points, with the screening and the empty bands cut off at 100 eV, G₀W₀'s gap is an unconverged 1.79 eV. Extrapolating the mesh, from 36 and 80 points, changes that by +0.01 eV. Extrapolating the basis, by runs with harder PAW files and cutoffs of up to 260 eV on a coarser mesh, and by a remainder that is fitted to higher cutoffs in small cells, changes it by +0.07 eV. The numerical error is about ±0.05 eV, mostly from the basis.", "Spin–orbit coupling changes r²SCAN's gap by under 0.02 eV."]}, "run_times": {"this_property": ["G₀W₀@r²SCAN quasiparticle energies with their ground state, 3 runs (10 atoms): from 52 s (36 k-points, 571 bands, 100 eV screening cutoff) to 91 s (4 k-points, 2,270 bands, 260 eV screening cutoff) on 16 vCPUs, summing to 3.6 min.", "G₀W₀@r²SCAN quasiparticle energies with their ground state, 3 runs (10 atoms, 4 k-points): from 12 s (571 bands, 100 eV screening cutoff) to 34 s (1,172 bands, 165 eV screening cutoff) on 4 vCPUs (Intel Xeon), summing to 62 s.", "r²SCAN single point with band energies (10 atoms, 48 k-points, bands at 29 k-points): 19 s on 4 vCPUs (Intel Xeon).", "r²SCAN+SOC single point with band energies (10 atoms, 48 k-points, with a search for the band edges over many further k-points): 21 s on 16 vCPUs (Intel Xeon).", "Together these used 68 vCPU-minutes."]}}